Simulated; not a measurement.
{"formula": "FeTiTe", "space_group": "F-43m", "property": "Seebeck coefficient against doping and temperature", "of": {"carriers": "holes"}, "method": {"name": "Boltzmann equation at a constant relaxation time, on r²SCAN's bands with spin–orbit coupling", "program": "The DFT code and BoltzTraP2 26.3.1", "known_error": "In our only tests with gaps over 1 eV in r²SCAN, on three oxides and TiCoSb, whose gaps reach 2.2 eV, it fell short of all 14 measured coefficients, typically by a third."}, "notes": ["BoltzTraP2 interpolated the bands from 103 k-points that symmetry leaves distinct, and misses further points near the edges by about 2 meV.", "Each mass is that of one parabolic band with as many holes and the same conductivity or Seebeck coefficient. Those are of the holes alone, and count the undoped crystal's own among them.", "While one sign of carrier conducts, the coefficient depends on how the relaxation time changes with energy, and not on its length. The second set of values has scattering in proportion to the density of states, which in doped crystals missed measurements by more, nearly always falling short, and sometimes had the wrong sign.", "Doping only moves the Fermi level in the static crystal's bands, which is crude at 10²¹ per cm³. Phonon drag and polarons are left out, and whether the crystal can be so doped or so heated isn't calculated.", "The remaining notes are on the crystal's structure and ground state.", "The gap in r²SCAN is typically 20 to 30% too narrow, by our tests.", "r²SCAN puts the magnetic metals Cr, Fe and Co too low in energy beside many of their compounds, so this crystal's energy above the hull may be too high."], "caution": "Some of these results are doubtful; see the notes after them.", "values": {"net_doping_per_cm3": [1e+18, 1e+19, 1e+20, 1e+21], "seebeck_coefficient_microvolt_per_K": {"300 K": [696, 498, 303, 129], "600 K": [792, 594, 396, 208], "900 K": [734, 651, 454, 261]}, "seebeck_coefficient_with_scattering_by_density_of_states_microvolt_per_K": {"300 K": [631, 434, 243, 85], "600 K": [727, 529, 332, 147], "900 K": [386, 577, 385, 192]}, "conductivity_over_relaxation_time_1e18_per_ohm_m_s": {"300 K": [0.022, 0.22, 2.2, 21], "600 K": [0.02, 0.2, 2.0, 19], "900 K": [0.019, 0.17, 1.7, 16]}, "undoped_seebeck_coefficient_microvolt_per_K": {"900 K": -5}, "undoped_seebeck_coefficient_with_scattering_by_density_of_states_microvolt_per_K": {"900 K": -511}, "undoped_conductivity_over_relaxation_time_1e18_per_ohm_m_s": {"900 K": 0.0089}, "undoped_carriers_of_each_sign_per_cm3": {"900 K": 2.6e+17}, "fermi_level_below_the_valence_band_top_eV": {"300 K": [-0.14, -0.08, -0.02, 0.07], "600 K": [-0.34, -0.22, -0.1, 0.03], "900 K": [-0.57, -0.4, -0.22, -0.03]}, "conductivity_mass_in_electron_masses": {"300 K": [1.3, 1.3, 1.3, 1.3], "600 K": [1.4, 1.4, 1.4, 1.5], "900 K": [1.7, 1.7, 1.7, 1.8]}, "seebeck_mass_in_electron_masses": {"300 K": [4.8, 4.8, 4.8, 4.9], "600 K": [5.0, 5.1, 5.1, 5.1], "900 K": [5.3, 5.3, 5.3, 5.3]}, "highest_power_factor_over_relaxation_time_1e10_W_per_m_K2_s": {"300 K": 35, "600 K": 81, "900 K": 110}, "doping_at_that_power_factor_per_cm3": {"300 K": 9e+20, "600 K": 1e+21, "900 K": 1e+21}, "seebeck_coefficient_at_that_power_factor_microvolt_per_K": {"300 K": 134, "600 K": 208, "900 K": 261}, "gap_of_these_bands_eV": 1.28}, "structure": {"cell": {"a": 5.844}, "sites": [["Fe", "4a", 0, 0, 0], ["Ti", "4c", 0.25, 0.25, 0.25], ["Te", "4d", 0.75, 0.75, 0.75]], "relaxed_in": "r²SCAN", "starting_structure": "a calculated one from the Materials Project"}, "ground_state": {"method": "r²SCAN", "program": "dft", "energy_above_hull_meV_per_atom": 150, "magnetic_order": "none"}, "notes_on_the_results": {"notes": ["The undoped crystal's own electrons and holes change the coefficient by 10 μV/K or more up to 10¹⁸ per cm³ at 900 K, and the second set's often at heavier doping and lower temperature too. Those values hang on the gap, and on giving electrons and holes the same relaxation time. r²SCAN usually makes a gap too narrow.", "The bands have a gap of 1.28 eV, against a gap of 1.28 eV without spin–orbit coupling.", "Within 0.3 eV of their top, the valence bands have maxima at L (4 valleys, shared by 2 bands) and at Γ (one valley, shared by 2 bands, 0.29 eV lower). Valleys with a barrier of under 15 meV between them count as one.", "The undoped values hang on the gap, and the coefficient above all on the assumption that electrons and holes have the same relaxation time. At 300 and 600 K the gap is too wide for the sums to give them.", "The highest power factor is sought among the dopings of 10¹⁷ to 10²¹ per cm³ that give the coefficient the carriers' own sign, and leave the Fermi level within 0.5 eV of the gap. At 600 and 900 K it is still rising at one of those limits."]}, "run_times": {"this_property": ["r²SCAN+SOC single point with band energies, 3 runs (3 atoms, 6×6×6 k-mesh): from 11 s (bands at 16 k-points) to 21 s (bands at 92 k-points) on 4 vCPUs (Intel Xeon), summing to 44 s.", "BoltzTraP2, band interpolation and Boltzmann transport (3 atoms, 18 bands, 103 irreducible k-points): 21 s on 4 vCPUs (AMD EPYC).", "BoltzTraP2, band interpolation and search for valleys (3 atoms, 18 bands, 103 irreducible k-points): 7 s on 4 vCPUs (AMD EPYC).", "Together these used 4.8 vCPU-minutes."]}}